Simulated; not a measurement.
{"formula": "Y2ZnS4", "space_group": "Pnma", "property": "point defect", "of": {"defect": "F on S's site", "site": ["S", "4c", 0.0687, 0.25, 0.7414]}, "method": {"name": "HSE06 supercell at one k-point, with the atoms held where r²SCAN left them after a search in PBEsol, and corrected for its size", "program": "VASP 6.6.1, with our DFT code for the band gap and the permittivities, and pydefect 0.10.1 for the correction", "known_error": "Twenty donors' levels were 0.13 eV from measured ones on average, but the eight deeper than 0.1 eV were 0.3 off and the worst 1.2."}, "notes": ["Only the nearest neighbours are listed, so longer bonds may be left out.", "The remaining notes are on the crystal's structure and ground state.", "The gap in r²SCAN is typically 20 to 30% too narrow, by our tests."], "caution": "Some of these results are doubtful; see the notes after them.", "values": {"host_band_gap_eV": 3.38, "stable_charges": [1, -1], "transition_levels": [{"charges": "+1/-1", "above_valence_band_eV": 3.01, "below_conduction_band_eV": 0.37}]}, "structure": {"cell": {"a": 13.518, "b": 7.892, "c": 6.306}, "sites": [["Y", "4a", 0, 0, 0], ["Y", "4c", 0.2336, 0.25, 0.4947], ["Zn", "4c", 0.4081, 0.25, 0.912], ["S", "4c", 0.0687, 0.25, 0.7414], ["S", "4c", 0.4096, 0.25, 0.2738], ["S", "8d", 0.1679, 0.5158, 0.2463]], "relaxed_in": "r²SCAN", "starting_structure": "a calculated one from the Materials Project"}, "ground_state": {"method": "r²SCAN", "program": "our DFT code", "energy_above_hull_meV_per_atom": 17, "magnetic_order": "none"}, "notes_on_the_results": {"notes": ["Charges from +1 to −3 were calculated, in a supercell of 56 atoms whose images lie 10.1 Å apart. There, at one mean-value k-point, away from Γ, VASP relaxed 22 defect structures with PBEsol, and then, with r²SCAN, the best at each charge that the defect held. A relaxation stops, often at its first step in the second functional, once it is predicted to gain under 4 meV more in the first or 8 meV in the second, and that gain is counted. One that runs out of steps may have up to 50 meV left. The size correction (after Kumagai and Oba) uses a static permittivity of 11.8 to 14.0 by axis. Of three sites it is on the one that is lowest at a charge of +1, by 0.01 and 0.36 eV in PBEsol. Its other charges were started only there, and on another site its levels may differ.", "VASP then ran HSE06 on five of the defect's structures and on the perfect cell, with the atoms held. Those are the states that were stable in r²SCAN or might become so, and the hybrid hasn't tested any other charge. The valence-band top is the perfect cell's highest level, moved by r²SCAN's step from its k-point to the true top, and the gap of 3.4 eV is HSE06's by our DFT code.", "As the Fermi level rises through the gap, the defect's charge goes from +1 to −1. (+1/−1) lies 3.01 eV above the valence-band top and 0.37 eV below the conduction-band bottom. It takes more than one electron at once (negative U), and there the charge 0 lies 0.25 eV higher.", "Counting from the valence-band top, the study from r²SCAN's energies, in the same gap, has (+1/−1) at 2.92 eV.", "At a charge of +1, it has 2 Y at 2.24 Å, where S had 1 Zn at 2.38 Å and 3 Y at 2.72 Å (of which 1 Y is now 3.47 Å away and 1 Zn is now 3.13 Å away), and lies 0.7 Å off the site. At a charge of −1, it has 2 Y at 2.15 to 2.24 Å, where S had 1 Zn at 2.38 Å and 3 Y at 2.72 Å (of which 1 Y is now 3.71 Å away and 1 Zn is now 3.11 Å away), and lies 1.3 Å off the site.", "HSE06 often makes so wide a gap too narrow, by a few tenths of an eV or, in the widest, by over 2 eV, so levels may lie further from one edge or both than is given, and one just inside the true gap may be missed.", "The remaining notes are on the crystal's structure and ground state.", "Learned potentials relaxed some other structures of this formula and put them higher, and DFT didn't calculate them, so one may still be lower."]}, "run_times": {"this_property": ["Our DFT code, r²SCAN single point (28 atoms, 18 k-points): 12 s on 4 vCPUs (AMD EPYC 9R45).", "Our DFT code, HSE06 single point (28 atoms, 18 k-points): 1.9 min on 32 vCPUs (AMD EPYC).", "Our DFT code, r²SCAN single point with band energies (28 atoms, 32 k-points, bands at 4 k-points): 35 s on 4 vCPUs (Intel Xeon 6975P-C).", "Our DFT code, r²SCAN DFPT Γ-point phonons, permittivity and Born charges with their ground state (28 atoms, 24 k-points, further k-points of its own for the field's response): 6.5 min on 16 vCPUs (AMD EPYC).", "pydefect, finite-size charge corrections, 30 runs: 2 to 3 s each on 4 vCPUs, summing to 69 s.", "Its runs, timed or not, include those on the perfect crystal, and the semilocal search for the defect's structures."]}}